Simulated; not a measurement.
{"series": "Knocking atoms off β-Si₃N₄(0001) with 6.0 NH₂ and 6.0 NH per nm², then modified (NH₂ replaced by Br: 1 in the cell, or 0.7 per nm²), along the normal", "what_changes": "the kicked atoms", "about": "These values are gathered from the members' own records, and the series may have further members that aren't given here. A pair of members is compared in the methods that have both. The methods disagree on it if two put it in opposite orders, each by more than any stated margin, and it's otherwise too close to tell if one is within that margin. Signs are counted likewise. A percentage is null where the mean size is within the margin. Agreement between methods doesn't show that they're right.", "quantities": [{"quantity": "the least kick that takes it off, in eV", "methods_and_checks": ["Molecular dynamics in r²SCAN in VASP, on few k-points, with each threshold found to within 3%. Where surfaces are compared, each has one site, chosen for its few bonds to the host, and beside a foreign atom if any is. It needn't be the easiest site. A group's atoms all get the same velocity, and the threshold for a recoil of just one of them could be quite different. A sample was searched again in other functionals. Three thresholds in r²SCAN were checked against electron-beam damage. A threshold's largest part is the energy to free an atom, which was checked by 24 elements' cohesive energies, without zero-point or spin–orbit terms. In r²SCAN those are a mean of 0.36 eV (6%) off, and the differences between elements 0.51 eV (25%), of which 94% have the right sign. The three thresholds meet the marks that were set beforehand, and those differences miss theirs, of 20%. Neither check has a surface of this sort, so it's unchecked."], "members": [{"member": "Br from atom 151, with 1 bond to Si", "note": "Its own record lists doubts.", "r²SCAN": 5.81}, {"member": "SiBr from atom 106, with 3 bonds to N", "note": "Si leaves. A weaker kick tears the group apart, so this doesn't show how strongly its leading atom is held. Its own record lists doubts.", "r²SCAN": 62.5}]}, {"quantity": "the frozen removal energy, in eV", "methods_and_checks": ["In VASP, on few k-points. The energy to take the kicked atoms far away with every atom frozen, theirs and the slab's, as single points on the r²SCAN structure. The slab and the free atoms are each neutral, and each the lowest that a few starting spins led to. The other methods start from r²SCAN's electronic states, and only rVV10 has long-range dispersion. Nothing relaxes, so it's more than a desorption energy. It can't be measured."], "members": [{"member": "Br from atom 151, with 1 bond to Si", "note": "Its own record lists doubts.", "r²SCAN": 4.36, "r²SCAN+rVV10": 4.52, "PBEsol": 4.55, "RPBE": 3.88, "HSE06": 4.25}, {"member": "SiBr from atom 106, with 3 bonds to N", "note": "Its own record lists doubts.", "r²SCAN": 12.69, "r²SCAN+rVV10": 13.04, "PBEsol": 12.94, "RPBE": 11.27, "HSE06": 12.83}], "agreement": {"margin": 0.1, "all methods": {"on_each_member's_sign": {"agree": 2, "disagree": 0}, "on_each_pair's_order": {"agree": 1, "disagree": 0}}, "r²SCAN+rVV10 against r²SCAN": {"on_each_member's_sign": {"agree": 2, "disagree": 0}, "on_each_pair's_order": {"agree": 1, "disagree": 0}, "mean_difference": 0.255, "mean_absolute_difference_as_percent_of_the_mean_size": 3.0, "mean_absolute_difference_in_changes_between_members_as_percent_of_their_mean_size": 2.3}, "PBEsol against r²SCAN": {"on_each_member's_sign": {"agree": 2, "disagree": 0}, "on_each_pair's_order": {"agree": 1, "disagree": 0}, "mean_difference": 0.22, "mean_absolute_difference_as_percent_of_the_mean_size": 2.6, "mean_absolute_difference_in_changes_between_members_as_percent_of_their_mean_size": 0.7}, "RPBE against r²SCAN": {"on_each_member's_sign": {"agree": 2, "disagree": 0}, "on_each_pair's_order": {"agree": 1, "disagree": 0}, "mean_difference": -0.95, "mean_absolute_difference_as_percent_of_the_mean_size": 11.1, "mean_absolute_difference_in_changes_between_members_as_percent_of_their_mean_size": 11.3}, "HSE06 against r²SCAN": {"on_each_member's_sign": {"agree": 2, "disagree": 0}, "on_each_pair's_order": {"agree": 1, "disagree": 0}, "mean_difference": 0.015, "mean_absolute_difference_as_percent_of_the_mean_size": 1.5, "mean_absolute_difference_in_changes_between_members_as_percent_of_their_mean_size": 3.0}}}]}